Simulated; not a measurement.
{"material": "amorphous In₁₄Ge₁₁Te₇₅", "nominal_atomic_percent": {"Ge": 11.0, "In": 14.0, "Te": 75.0}, "how_its_cells_were_made": "A learned potential (a NEP) cooled 6 melts of about 100 atoms (starting temperature 1200 K) at 0.7 K/ps, under 0.3 GPa, and another, PET-MAD, annealed them. VASP, in r²SCAN+rVV10 without spin, then relaxed each glass's atoms and volume at 0 K. The melts were cooled under a load, which was chosen to bring six trial glasses near their measured densities. So fast a quench leaves more disorder than a real glass has, and the composition may really crystallise or unmix.", "cell": "Number 2 of 6. One cell's values scatter about the glass's.", "atoms_in_the_cell": {"Ge": 11, "In": 14, "Te": 75}, "structure": {"method": "A learned potential's quench, last relaxed in r²SCAN+rVV10 by our DFT code.", "cubic_cell_side_angstrom": 15.188, "positions_angstrom": {"Ge": [[9.66, 1.83, 5.35], [7.9, 8.26, 7.71], [6.71, 12.99, 0.71], [11.22, 7.48, 0.9], [14.04, 13.53, 13.74], [3.75, 6.39, 14.21], [1.92, 1.42, 5.85], [14.15, 6.16, 10.63], [8.03, 14.52, 13.49], [3.45, 10.08, 8.54], [5.83, 1.69, 4.9]], "In": [[14.25, 9.75, 6.55], [14.66, 2.27, 0.41], [3.81, 14.16, 3.14], [11.8, 3.83, 2.44], [8.98, 5.19, 9.35], [11.21, 3.73, 13.78], [3.9, 9.34, 2.31], [5.51, 12.46, 11.0], [2.99, 15.15, 14.17], [4.39, 14.62, 7.74], [15.09, 10.34, 10.46], [12.9, 0.6, 4.55], [5.62, 7.45, 11.25], [11.77, 12.19, 8.54]], "Te": [[3.24, 5.14, 4.76], [3.55, 1.78, 10.78], [1.35, 7.36, 14.4], [11.78, 13.36, 12.45], [4.0, 9.81, 11.23], [15.1, 4.14, 11.99], [5.48, 6.74, 4.91], [4.17, 2.35, 6.89], [0.71, 2.83, 4.04], [5.64, 8.25, 14.31], [11.93, 3.23, 5.26], [9.04, 14.42, 0.73], [4.5, 1.64, 2.72], [13.32, 5.46, 8.28], [5.87, 0.42, 10.15], [9.35, 0.92, 11.85], [13.2, 9.86, 13.86], [9.77, 6.63, 7.09], [10.31, 14.84, 4.08], [10.82, 8.77, 3.82], [2.37, 14.0, 5.59], [4.2, 10.73, 15.07], [11.74, 1.74, 0.52], [11.94, 7.05, 11.67], [1.14, 8.46, 1.87], [9.78, 10.76, 5.7], [1.29, 11.76, 8.52], [12.79, 14.31, 10.03], [12.69, 2.8, 11.54], [6.94, 14.64, 5.77], [14.05, 14.65, 6.87], [8.98, 12.31, 8.34], [0.98, 6.77, 4.34], [0.74, 10.71, 4.26], [3.41, 10.47, 4.85], [5.88, 0.27, 14.73], [0.64, 4.98, 7.31], [4.21, 5.1, 12.02], [6.35, 4.39, 8.67], [9.52, 5.42, 2.07], [5.39, 11.98, 8.21], [8.62, 10.19, 1.48], [7.66, 12.05, 12.75], [0.12, 0.56, 13.21], [1.98, 14.82, 9.79], [12.95, 7.56, 5.16], [3.92, 4.77, 1.07], [7.88, 3.21, 1.49], [2.36, 2.81, 14.87], [5.56, 7.0, 8.35], [0.4, 1.75, 7.95], [1.37, 7.77, 7.34], [2.46, 13.06, 0.96], [7.21, 9.61, 5.62], [7.35, 2.82, 12.05], [8.79, 1.28, 7.76], [12.7, 12.15, 5.82], [8.44, 7.09, 11.39], [8.61, 9.78, 9.75], [14.29, 4.86, 1.67], [9.4, 8.65, 14.52], [8.45, 4.45, 14.07], [12.72, 9.58, 9.16], [10.62, 2.88, 9.25], [15.03, 0.4, 2.61], [5.8, 7.25, 2.18], [7.71, 3.48, 4.54], [2.94, 13.2, 11.98], [12.73, 9.72, 1.49], [0.3, 11.25, 13.18], [13.72, 13.24, 1.09], [1.14, 7.71, 10.33], [6.31, 12.92, 3.5], [10.76, 12.04, 1.2], [12.77, 6.1, 14.25]]}}, "density": {"method": "The volume that VASP's r²SCAN+rVV10 gave after the learned potential's quench.", "known_error": "It was about 4% under the measured density in 32 chalcogenide glasses and films.", "g_per_cm3": 5.68}, "thermal_conductivity": {"method": "Calculated by the harmonic theory of Allen and Feldman, in r²SCAN+rVV10 without spin, by our plane-wave PAW DFT code. That relaxed the cell's atoms again at its volume, to 0.003 eV/Å, and found its force constants by perturbation theory, at 300 eV and Γ. They were interpolated to 4×4×4 wavevectors. The long-ranged forces of the Born charges are left out in this cell, and the levels there are smeared by 0.05 eV. A mode's diffusivity sums its couplings to the others by the heat flux, and we gave that sum's delta function a Gaussian's standard deviation of 0.27 meV, which is four spacings of the lower half of the modes. The modes have Bose–Einstein statistics, and the structure is frozen at every temperature. Anharmonicity, the long free paths of sound waves, any electrons' heat and a film's interfaces are left out.", "known_error": "It usually reads low, and it failed its check on changes. For about 35 chalcogenide glasses and films at room temperature, it gave a median of about 0.75 of the measured value, and 0.6 to 1.15 for eight in ten. Most bulk selenides read about 0.7, as did Ge₂Sb₂Te₅, the best-measured film, while one laboratory's films and two Te-rich glasses mostly read high. It followed the changes among bulk Ge–Ga–Se glasses, but among like tellurides it did worse than assuming none. Other temperatures are unchecked, and many such glasses soften or crystallise below 600 K.", "at_300_k_w_per_m_k": 0.129, "along_x_y_and_z_at_300_k_w_per_m_k": [0.122, 0.126, 0.138], "by_temperature_w_per_m_k": {"100 K": 0.122, "150 K": 0.126, "200 K": 0.128, "250 K": 0.128, "300 K": 0.129, "400 K": 0.129, "500 K": 0.129, "600 K": 0.129}, "notes_on_the_results": {"cautions": ["Its response to a field was very uneven, or off by over 10% by the program's estimate, so it was run again without the field."]}}, "run_times": ["r²SCAN+rVV10 relaxation, perturbation theory with a field and Allen–Feldman sums in our DFT code (100 atoms): 3,446 s on 16 vCPUs (AMD EPYC).", "r²SCAN+rVV10 relaxation, perturbation theory and Allen–Feldman sums in our DFT code (100 atoms): 3,345 s on 16 vCPUs (AMD EPYC)."]}